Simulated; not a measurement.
{"formula": "BiScS3", "space_group": "P2_1/m", "property": "point defect", "of": {"defect": "Sc on Bi's site"}, "method": {"name": "DD-RSH-CAM supercell at one k-point, with the atoms held where r²SCAN+rVV10 left them after a search in PBEsol, and corrected for its size", "program": "VASP 6.6.1, with our DFT code for the band gap and the permittivities, and pydefect 0.10.1 for the correction"}, "notes": ["Charges from +4 to −2 were calculated, in a supercell of 50 atoms whose images lie 10.0 Å apart. There, at one mean-value k-point, away from Γ, VASP relaxed 21 defect structures with PBEsol, and then, with r²SCAN+rVV10, the best at each charge that the defect held. A relaxation stops, often at its first step in the second functional, once it is predicted to gain under 4 meV more in the first or 8 meV in the second, and that gain is counted. One that runs out of steps may have up to 50 meV left. The size correction (after Kumagai and Oba) uses a static permittivity of 13 to 47 by axis.", "Where Sc has a partly filled d or f shell, its levels are less sure, since its structures and spins come from semilocal functionals, and a hybrid too can misplace such a shell.", "An electron that might trap itself beside it wasn't sought. This Sc has no valence electron left to give once the defect's charge is 0, so at +2 the further holes are on the host's atoms. Only the nearest neighbours are listed, so longer bonds may be left out.", "The remaining notes are on the crystal's structure and ground state.", "Without spin–orbit coupling, the gap in r²SCAN+rVV10 of a compound of Pb, Bi or Po can be far wider than the real one, as it is in PbTe and Bi₂Te₃.", "With spin–orbit coupling a gap in r²SCAN+rVV10 is usually too narrow, so it needn't be nearer the real one than the gap without."], "caution": "Some of these results are doubtful; see the notes after them.", "values": {"host_band_gap_eV": 2.01, "stable_charges": null, "transition_levels": [{"charges": "+2/0", "above_valence_band_eV": null, "below_conduction_band_eV": null}]}, "structure": {"cell": {"a": 6.365, "b": 3.831, "c": 10.6, "beta": 103.85}, "sites": [["Bi", "2e", 0.1316, 0.25, 0.1599], ["Sc", "2e", 0.2622, 0.25, 0.5174], ["S", "2e", 0.5184, 0.25, 0.3557], ["S", "2e", 0.7262, 0.25, 0.9698], ["S", "2e", 0.9536, 0.25, 0.6301]], "relaxed_in": "r²SCAN+rVV10", "starting_structure": "a calculated one from the Alexandria database"}, "ground_state": {"method": "r²SCAN+rVV10", "program": "our DFT code", "energy_above_hull_meV_per_atom": 50, "magnetic_order": "none"}, "notes_on_the_results": {"notes": ["VASP then ran DD-RSH-CAM on three of the defect's structures and on the perfect cell, with the atoms held. Those are the states that were stable in r²SCAN or might become so, with any other spin that lay lowest in PBEsol but that neither of the two could hold, and the hybrid hasn't tested any other charge. The valence-band top is the perfect cell's highest level, moved by r²SCAN's step from its k-point to the true top, and the gap of 2.0 eV is DD-RSH-CAM's by our DFT code. These values leave out spin–orbit coupling, which narrows the ground state's gap by 0.29 eV. DD-RSH-CAM's share of exact exchange falls from 100% at short range to 12% at long range, which is the inverse of the crystal's electronic permittivity, and is half way between at 0.4 Å.", "As the Fermi level rises through the gap, the defect's charge seems to go from +2 to 0. (+2/0) isn't settled: at a charge of +1, its electron might trap itself in so polar a crystal, and no distortion that would trap it was calculated. Whatever that state's energy, the charges +2 and 0 cross 0.14 eV above the valence-band top and 1.88 eV below the conduction-band bottom. The charge of 0 may not be stable at all, since the state at a charge of +1 may lie lower. No negative state was found to be stable in the gap.", "Counting from the valence-band top, the study from r²SCAN+rVV10's energies, in HSE06's gap of 1.8 eV, has no level in the gap.", "At a charge of 0, it has 6 S at 2.54 to 2.80 Å, where Bi had 6 S at 2.64 to 3.08 Å. At a charge of +2, it has 6 S at 2.57 to 2.73 Å, where Bi had 6 S at 2.64 to 3.08 Å, and lies 0.5 Å off the site, and 2 S atoms have moved 0.9 Å towards the defect's site, and two S have formed a bond of 2.07 Å.", "At a charge of +3, DD-RSH-CAM leaves a force of 0.8 eV/Å, net of any in the perfect cell, on an atom of a localised state that misses being stable by 0.13 eV, so that state might gain up to some tenths of an eV by relaxing."], "on_the_method": {"known_error": "This sort of defect wasn't checked systematically, but donors' levels deeper than 0.1 eV were 0.4 eV from measured ones on average, and anion vacancies' 0.2 eV."}}, "run_times": {"this_property": ["Our DFT code, r²SCAN DFPT permittivity and Born charges with their ground state (10 atoms, 60 k-points, further k-points of its own for the field's response): 23 s on 16 vCPUs (AMD EPYC).", "Our DFT code, RPA@r²SCAN dielectric matrix at one q-point with its ground state (10 atoms, 4 k-points, 1,047 empty bands, 150 eV screening cutoff): 27 s on 16 vCPUs (AMD EPYC).", "Our DFT code, DD-RSH-CAM single point (10 atoms, 60 k-points): 3.0 min on 16 vCPUs (AMD EPYC).", "Our DFT code, DD-RSH-CAM's screened stand-in single point with band energies (10 atoms, 60 k-points, bands at 1 k-point): 2.8 min on 16 vCPUs (AMD EPYC).", "Our DFT code, r²SCAN single point, 2 runs (10 atoms): 9 s (36 k-points) and 20 s (150 k-points) on 4 vCPUs (AMD EPYC).", "Our DFT code, r²SCAN single point with band energies (10 atoms, 36 k-points, bands at 101 k-points): 8 s on 16 vCPUs (AMD EPYC).", "Our DFT code, r²SCAN single point with band energies, 2 runs (10 atoms, 36 k-points): 10 s (bands at 24 k-points) and 13 s (bands at 10 k-points) on 4 vCPUs (AMD EPYC).", "Our DFT code, HSE06 single point with band energies (10 atoms, 60 k-points, bands at 1 k-point): 2.0 min on 16 vCPUs (AMD EPYC).", "Our DFT code, r²SCAN single point with band energies (10 atoms, 80 k-points, bands at 4 k-points): 11 s on 4 vCPUs (AMD EPYC).", "Our DFT code, r²SCAN DFPT Γ-point phonons, permittivity and Born charges with their ground state (10 atoms, 60 k-points, further k-points of its own for the field's response): 32 s on 16 vCPUs (AMD EPYC).", "pydefect, finite-size charge corrections, 27 runs: 2 to 6 s each on 4 vCPUs (AMD EPYC), summing to 81 s.", "Its runs, timed or not, include those on the perfect crystal, and the semilocal search for the defect's structures."]}}